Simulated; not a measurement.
{"material": "amorphous HfTiO₄ on 4H-SiC", "family": "amorphous insulators on GaN and silicon carbide", "design": {"channel": "4H-SiC", "host": "Hf", "guest": "Ti", "share": 0.5, "nitrogen": 0}, "what": "one periodic stack of amorphous HfTiO₄ and 4H-SiC(0001), with two interfaces", "formula": "Hf16Ti16C120H24O76Si120", "method": "Quenched from the melt with the learned potential PET-MAD, and partly relaxed in r²SCAN with the channel's inner planes held. The barriers use this stack's line-up, HSE06 edges for the channel, and dielectric-dependent PBE0 edges for the vibrating glass. The channel is two mirrored halves, whose backs are capped with hydrogen and face each other across a gap.", "check_against_measurements": {"summary": "Barriers for holes were compared with 18 photoemission values from three groups, mostly of simple oxides on GaN. A change of insulator within one group's values was 0.63 eV off, against 1.03 eV for predicting no change, but among the metal oxides alone it was hardly better than predicting no change. Barriers for electrons failed the same check (1.6 eV off, no better than no change), and oxynitrides, the interface's own dipole and the other properties are unchecked.", "properties": {"barrier for holes": {"bar": "missed, with an error in a change of 0.63 eV, where 0.5 was allowed and predicting no change gives 1.03", "least_change_taken_as_resolved": "0.65 eV"}}, "failed": {"barrier for electrons": "an error in a change of 1.63 eV, against a bar of 0.50 and 1.60 for predicting no change"}}, "known_limit": "Against 12 measured cases on GaN and SiC, ten of this method's conduction edges were within about 0.8 eV, as often high as low. MgO's was about 3 eV too low, and that of an oxide of Al and Ti 1.5 eV too high. So a change in the barrier for electrons between insulators was no better than predicting none.", "caveats": ["By our own rule, a cell is partly crystallised if its cations' strongest Bragg peak is over half a perfect crystal's. Glassy ones have 0.15 to 0.4 of it, and some lie between.", "The hybrid's gaps of these glasses can miss those of real films by about 2 eV either way. Silica's is 9.9 eV against a measured 8.9 (Afanas'ev and Stesmans, 2000), and MgO's barriers on GaN are 2.3 eV for holes and 0.1 for electrons, against a measured 1.2 and 2.8 (Supardan and colleagues, 2019)."], "against_photoemission": "This very pair wasn't compared. In the check's Al₂Hf₂O₇ on 4H-SiC, the insulator's conduction edge over the channel's valence edge is 0.24 eV below one group's measured value, and the barrier for holes is 1.01 eV above one group's measured value. In the check's HfO₂ on 4H-SiC, the insulator's conduction edge over the channel's valence edge is 0.23 eV above one group's measured value, and the barrier for holes is 0.57 eV above one group's measured value. This design may miss by another amount.", "quench_ps": 13.8, "partly_crystallised": false, "strongest_bragg_peak_of_the_cations": 0.286, "barriers_ev": {"electrons": -0.109, "holes": 2.105}, "r2scan_gap_at_one_k_point_ev": 1.534, "largest_force_left_ev_angstrom": 0.365, "structure_from_learned_potential": {"lattice_angstrom": [[9.228, 5.328, 0.0], [-9.228, 5.328, 0.0], [0.0, 0.0, 43.33]], "sites_fractional": [["Si", 0.0014, 0.4984, 0.6327], ["Si", 0.1661, 0.8349, 0.633], ["Si", 0.0047, 0.0013, 0.6302], ["Si", 0.1745, 0.3385, 0.6308], ["Si", 0.3365, 0.6706, 0.6338], ["Si", 0.3389, 0.1728, 0.6331], ["Si", 0.5089, 0.5094, 0.6332], ["Si", 0.6737, 0.8383, 0.6328], ["Si", 0.5048, 0.0116, 0.6364], ["Si", 0.6741, 0.3391, 0.6325], ["Si", 0.8368, 0.6718, 0.6326], ["Si", 0.8465, 0.1701, 0.6343], ["C", 0.1684, 0.6679, 0.6191], ["C", 0.3361, 0.003, 0.6195], ["C", 0.1725, 0.1701, 0.6177], ["C", 0.3402, 0.5066, 0.6182], ["C", 0.5041, 0.8406, 0.6209], ["C", 0.506, 0.3386, 0.6186], ["C", 0.6722, 0.6728, 0.6173], ["C", 0.8378, 0.0037, 0.6174], ["C", 0.6752, 0.1707, 0.62], ["C", 0.8379, 0.5042, 0.6181], ["C", 0.0029, 0.8343, 0.6169], ["C", 0.0054, 0.3357, 0.6176], ["Si", 0.1668, 0.6667, 0.5749], ["Si", 0.334, 0.0005, 0.5752], ["Si", 0.1679, 0.1672, 0.5742], ["Si", 0.3348, 0.5016, 0.5746], ["Si", 0.5006, 0.8351, 0.5756], ["Si", 0.5011, 0.3343, 0.5747], ["Si", 0.6676, 0.6678, 0.5743], ["Si", 0.8336, 0.0006, 0.5743], ["Si", 0.6681, 0.1668, 0.5754], ["Si", 0.8339, 0.5006, 0.5745], ["Si", 0.0002, 0.833, 0.574], ["Si", 0.0002, 0.3333, 0.5743], ["C", 0.1667, 0.5, 0.5599], ["C", 0.3333, 0.8333, 0.5599], ["C", 0.1667, 1.0, 0.5599], ["C", 0.3333, 0.3333, 0.5599], ["C", 0.5, 0.6667, 0.5599], ["C", 0.5, 0.1667, 0.5599], ["C", 0.6667, 0.5, 0.5599], ["C", 0.8333, 0.8333, 0.5599], ["C", 0.6667, 1.0, 0.5599], ["C", 0.8333, 0.3333, 0.5599], ["C", 0.0, 0.6667, 0.5599], ["C", 0.0, 0.1667, 0.5599], ["Si", 0.1667, 0.5, 0.5162], ["Si", 0.3333, 0.8333, 0.5162], ["Si", 0.1667, 1.0, 0.5162], ["Si", 0.3333, 0.3333, 0.5162], ["Si", 0.5, 0.6667, 0.5162], ["Si", 0.5, 0.1667, 0.5162], ["Si", 0.6667, 0.5, 0.5162], ["Si", 0.8333, 0.8333, 0.5162], ["Si", 0.6667, 1.0, 0.5162], ["Si", 0.8333, 0.3333, 0.5162], ["Si", 0.0, 0.6667, 0.5162], ["Si", 0.0, 0.1667, 0.5162], ["C", 0.1667, 0.6667, 0.5017], ["C", 0.3333, 0.0, 0.5017], ["C", 0.1667, 0.1667, 0.5017], ["C", 0.3333, 0.5, 0.5017], ["C", 0.5, 0.8333, 0.5017], ["C", 0.5, 0.3333, 0.5017], ["C", 0.6667, 0.6667, 0.5017], ["C", 0.8333, 0.0, 0.5017], ["C", 0.6667, 0.1667, 0.5017], ["C", 0.8333, 0.5, 0.5017], ["C", 0.0, 0.8333, 0.5017], ["C", 0.0, 0.3333, 0.5017], ["Si", 0.1667, 0.6667, 0.4581], ["Si", 0.3333, 0.0, 0.4581], ["Si", 0.1667, 0.1667, 0.4581], ["Si", 0.3333, 0.5, 0.4581], ["Si", 0.5, 0.8333, 0.4581], ["Si", 0.5, 0.3333, 0.4581], ["Si", 0.6667, 0.6667, 0.4581], ["Si", 0.8333, 0.0, 0.4581], ["Si", 0.6667, 0.1667, 0.4581], ["Si", 0.8333, 0.5, 0.4581], ["Si", 0.0, 0.8333, 0.4581], ["Si", 0.0, 0.3333, 0.4581], ["C", 1.0, 0.5, 0.4437], ["C", 0.1667, 0.8333, 0.4437], ["C", 0.0, 0.0, 0.4437], ["C", 0.1667, 0.3333, 0.4437], ["C", 0.3333, 0.6667, 0.4437], ["C", 0.3333, 0.1667, 0.4437], ["C", 0.5, 0.5, 0.4437], ["C", 0.6667, 0.8333, 0.4437], ["C", 0.5, 1.0, 0.4437], ["C", 0.6667, 0.3333, 0.4437], ["C", 0.8333, 0.6667, 0.4437], ["C", 0.8333, 0.1667, 0.4437], ["Si", 1.0, 0.5, 0.4], ["Si", 0.1667, 0.8333, 0.4], ["Si", 0.0, 0.0, 0.4], ["Si", 0.1667, 0.3333, 0.4], ["Si", 0.3333, 0.6667, 0.4], ["Si", 0.3333, 0.1667, 0.4], ["Si", 0.5, 0.5, 0.4], ["Si", 0.6667, 0.8333, 0.4], ["Si", 0.5, 1.0, 0.4], ["Si", 0.6667, 0.3333, 0.4], ["Si", 0.8333, 0.6667, 0.4], ["Si", 0.8333, 0.1667, 0.4], ["C", 0.1667, 0.6667, 0.3855], ["C", 0.3333, 0.0, 0.3855], ["C", 0.1667, 0.1667, 0.3855], ["C", 0.3333, 0.5, 0.3855], ["C", 0.5, 0.8333, 0.3855], ["C", 0.5, 0.3333, 0.3855], ["C", 0.6667, 0.6667, 0.3855], ["C", 0.8333, 0.0, 0.3855], ["C", 0.6667, 0.1667, 0.3855], ["C", 0.8333, 0.5, 0.3855], ["C", 0.0, 0.8333, 0.3855], ["C", 0.0, 0.3333, 0.3855], ["H", 0.1667, 0.6667, 0.3608], ["H", 0.3333, 0.0, 0.3608], ["H", 0.1667, 0.1667, 0.3608], ["H", 0.3333, 0.5, 0.3608], ["H", 0.5, 0.8333, 0.3608], ["H", 0.5, 0.3333, 0.3608], ["H", 0.6667, 0.6667, 0.3608], ["H", 0.8333, 0.0, 0.3608], ["H", 0.6667, 0.1667, 0.3608], ["H", 0.8333, 0.5, 0.3608], ["H", 0.0, 0.8333, 0.3608], ["H", 0.0, 0.3333, 0.3608], ["Si", 0.0023, 0.5072, 0.9973], ["Si", 0.1647, 0.8407, 0.0008], ["Si", 0.9968, 0.0048, 0.0013], ["Si", 0.1641, 0.3364, 0.9998], ["Si", 0.3312, 0.6742, 0.9991], ["Si", 0.3271, 0.1659, 0.0037], ["Si", 0.4971, 0.5009, 0.9996], ["Si", 0.668, 0.8395, 0.0], ["Si", 0.4998, 0.0045, 0.0008], ["Si", 0.6603, 0.3337, 0.9996], ["Si", 0.8252, 0.6687, 0.9969], ["Si", 0.8338, 0.171, 0.0011], ["C", 0.1646, 0.6719, 0.0139], ["C", 0.3322, 0.0014, 0.0159], ["C", 0.1622, 0.1699, 0.0159], ["C", 0.3316, 0.5049, 0.0133], ["C", 0.5002, 0.8363, 0.0144], ["C", 0.4959, 0.3353, 0.0156], ["C", 0.6632, 0.6695, 0.0137], ["C", 0.8313, 0.0033, 0.0154], ["C", 0.6667, 0.1706, 0.0146], ["C", 0.8321, 0.5038, 0.0117], ["C", 0.9943, 0.8345, 0.0137], ["C", 0.9992, 0.34, 0.014], ["Si", 0.1661, 0.6672, 0.0577], ["Si", 0.3333, 0.9997, 0.0588], ["Si", 0.1656, 0.1674, 0.0588], ["Si", 0.3332, 0.5011, 0.0575], ["Si", 0.5001, 0.8334, 0.058], ["Si", 0.4996, 0.3341, 0.0585], ["Si", 0.6662, 0.6671, 0.0576], ["Si", 0.8328, 0.0003, 0.0586], ["Si", 0.6668, 0.1675, 0.0581], ["Si", 0.8336, 0.5011, 0.0568], ["Si", 0.9984, 0.8328, 0.0577], ["Si", 0.9999, 0.3351, 0.0578], ["C", 0.1667, 0.5, 0.0725], ["C", 0.3333, 0.8333, 0.0725], ["C", 0.1667, 1.0, 0.0725], ["C", 0.3333, 0.3333, 0.0725], ["C", 0.5, 0.6667, 0.0725], ["C", 0.5, 0.1667, 0.0725], ["C", 0.6667, 0.5, 0.0725], ["C", 0.8333, 0.8333, 0.0725], ["C", 0.6667, 1.0, 0.0725], ["C", 0.8333, 0.3333, 0.0725], ["C", 0.0, 0.6667, 0.0725], ["C", 0.0, 0.1667, 0.0725], ["Si", 0.1667, 0.5, 0.1162], ["Si", 0.3333, 0.8333, 0.1162], ["Si", 0.1667, 1.0, 0.1162], ["Si", 0.3333, 0.3333, 0.1162], ["Si", 0.5, 0.6667, 0.1162], ["Si", 0.5, 0.1667, 0.1162], ["Si", 0.6667, 0.5, 0.1162], ["Si", 0.8333, 0.8333, 0.1162], ["Si", 0.6667, 1.0, 0.1162], ["Si", 0.8333, 0.3333, 0.1162], ["Si", 0.0, 0.6667, 0.1162], ["Si", 0.0, 0.1667, 0.1162], ["C", 0.1667, 0.6667, 0.1308], ["C", 0.3333, 0.0, 0.1308], ["C", 0.1667, 0.1667, 0.1308], ["C", 0.3333, 0.5, 0.1308], ["C", 0.5, 0.8333, 0.1308], ["C", 0.5, 0.3333, 0.1308], ["C", 0.6667, 0.6667, 0.1308], ["C", 0.8333, 0.0, 0.1308], ["C", 0.6667, 0.1667, 0.1308], ["C", 0.8333, 0.5, 0.1308], ["C", 0.0, 0.8333, 0.1308], ["C", 0.0, 0.3333, 0.1308], ["Si", 0.1667, 0.6667, 0.1743], ["Si", 0.3333, 0.0, 0.1743], ["Si", 0.1667, 0.1667, 0.1743], ["Si", 0.3333, 0.5, 0.1743], ["Si", 0.5, 0.8333, 0.1743], ["Si", 0.5, 0.3333, 0.1743], ["Si", 0.6667, 0.6667, 0.1743], ["Si", 0.8333, 0.0, 0.1743], ["Si", 0.6667, 0.1667, 0.1743], ["Si", 0.8333, 0.5, 0.1743], ["Si", 0.0, 0.8333, 0.1743], ["Si", 0.0, 0.3333, 0.1743], ["C", 1.0, 0.5, 0.1887], ["C", 0.1667, 0.8333, 0.1887], ["C", 0.0, 0.0, 0.1887], ["C", 0.1667, 0.3333, 0.1887], ["C", 0.3333, 0.6667, 0.1887], ["C", 0.3333, 0.1667, 0.1887], ["C", 0.5, 0.5, 0.1887], ["C", 0.6667, 0.8333, 0.1887], ["C", 0.5, 1.0, 0.1887], ["C", 0.6667, 0.3333, 0.1887], ["C", 0.8333, 0.6667, 0.1887], ["C", 0.8333, 0.1667, 0.1887], ["Si", 1.0, 0.5, 0.2324], ["Si", 0.1667, 0.8333, 0.2324], ["Si", 0.0, 0.0, 0.2324], ["Si", 0.1667, 0.3333, 0.2324], ["Si", 0.3333, 0.6667, 0.2324], ["Si", 0.3333, 0.1667, 0.2324], ["Si", 0.5, 0.5, 0.2324], ["Si", 0.6667, 0.8333, 0.2324], ["Si", 0.5, 1.0, 0.2324], ["Si", 0.6667, 0.3333, 0.2324], ["Si", 0.8333, 0.6667, 0.2324], ["Si", 0.8333, 0.1667, 0.2324], ["C", 0.1667, 0.6667, 0.247], ["C", 0.3333, 0.0, 0.247], ["C", 0.1667, 0.1667, 0.247], ["C", 0.3333, 0.5, 0.247], ["C", 0.5, 0.8333, 0.247], ["C", 0.5, 0.3333, 0.247], ["C", 0.6667, 0.6667, 0.247], ["C", 0.8333, 0.0, 0.247], ["C", 0.6667, 0.1667, 0.247], ["C", 0.8333, 0.5, 0.247], ["C", 0.0, 0.8333, 0.247], ["C", 0.0, 0.3333, 0.247], ["H", 0.1667, 0.6667, 0.2717], ["H", 0.3333, 0.0, 0.2717], ["H", 0.1667, 0.1667, 0.2717], ["H", 0.3333, 0.5, 0.2717], ["H", 0.5, 0.8333, 0.2717], ["H", 0.5, 0.3333, 0.2717], ["H", 0.6667, 0.6667, 0.2717], ["H", 0.8333, 0.0, 0.2717], ["H", 0.6667, 0.1667, 0.2717], ["H", 0.8333, 0.5, 0.2717], ["H", 0.0, 0.8333, 0.2717], ["H", 0.0, 0.3333, 0.2717], ["Hf", 0.9822, 0.9328, 0.867], ["O", 0.836, 0.6735, 0.6701], ["O", 0.2727, 0.6612, 0.8431], ["O", 0.3554, 0.1873, 0.671], ["O", 0.1392, 0.9101, 0.7332], ["Hf", 0.4685, 0.7736, 0.8176], ["O", 0.0893, 0.8558, 0.9054], ["O", 0.1626, 0.8581, 0.9628], ["O", 0.4193, 0.149, 0.7358], ["Ti", 0.0353, 0.76, 0.7051], ["O", 0.6308, 0.3195, 0.9631], ["O", 0.1089, 0.5588, 0.9007], ["O", 0.8645, 0.826, 0.7181], ["O", 0.5106, 0.6585, 0.8515], ["Ti", 0.0591, 0.2898, 0.7004], ["O", 0.7585, 0.4722, 0.8704], ["O", 0.5312, 0.6907, 0.7233], ["O", 0.988, 0.5847, 0.8354], ["O", 0.5707, 0.037, 0.7663], ["O", 0.1461, 0.8282, 0.6705], ["O", 0.9105, 0.3072, 0.8427], ["O", 0.036, 0.1268, 0.7173], ["O", 0.6804, 0.3413, 0.6713], ["Ti", 0.8408, 0.409, 0.7014], ["O", 0.6064, 0.9795, 0.8347], ["O", 0.8455, 0.1663, 0.9633], ["O", 0.5039, 0.6793, 0.9157], ["O", 0.9831, 0.4715, 0.6704], ["Ti", 0.8591, 0.9645, 0.6945], ["Hf", 0.7744, 0.1183, 0.867], ["Ti", 0.5736, 0.8481, 0.7463], ["Ti", 0.1398, 0.0192, 0.9329], ["O", 0.5018, 0.0005, 0.9635], ["Hf", 0.3006, 0.2001, 0.8196], ["O", 0.9851, 0.0281, 0.9091], ["Ti", 0.8183, 0.4311, 0.8317], ["O", 0.5014, 0.4905, 0.9616], ["O", 0.1793, 0.3402, 0.6684], ["Hf", 0.2456, 0.4138, 0.7715], ["O", 0.0755, 0.2019, 0.7723], ["Hf", 0.0745, 0.3854, 0.9264], ["O", 0.5066, 0.0492, 0.6739], ["Hf", 0.5742, 0.3581, 0.7616], ["O", 0.2712, 0.163, 0.9125], ["O", 0.0179, 0.7016, 0.7814], ["Hf", 0.3292, 0.6104, 0.8833], ["O", 0.8144, 0.1464, 0.7897], ["Hf", 0.4645, 0.2962, 0.937], ["O", 0.132, 0.6612, 0.7174], ["Hf", 0.1446, 0.6406, 0.804], ["Ti", 0.7753, 0.1736, 0.749], ["O", 0.5492, 0.3983, 0.7169], ["O", 0.399, 0.3601, 0.7801], ["O", 0.6088, 0.8027, 0.7839], ["O", 0.9039, 0.2189, 0.9065], ["Hf", 0.8409, 0.7072, 0.7892], ["Ti", 0.2947, 0.6536, 0.7124], ["O", 0.0267, 0.5232, 0.9588], ["Ti", 0.0571, 0.0272, 0.7557], ["O", 0.7078, 0.5275, 0.817], ["O", 0.7724, 0.7398, 0.8956], ["Hf", 0.506, 0.8582, 0.9348], ["Ti", 0.8497, 0.0452, 0.9334], ["O", 0.9113, 0.0667, 0.8489], ["O", 0.3304, 0.6971, 0.9614], ["O", 0.8787, 0.1697, 0.6724], ["O", 0.4602, 0.1553, 0.7983], ["O", 0.3078, 0.1508, 0.9664], ["O", 0.1921, 0.3109, 0.8224], ["Ti", 0.4974, 0.2015, 0.6963], ["O", 0.3424, 0.8032, 0.9051], ["O", 0.3887, 0.8273, 0.7363], ["O", 0.5343, 0.195, 0.908], ["O", 0.5705, 0.4684, 0.9049], ["O", 0.0611, 0.4248, 0.7917], ["O", 0.6902, 0.58, 0.7581], ["O", 0.2384, 0.4165, 0.9003], ["O", 0.327, 0.8492, 0.7996], ["O", 0.7315, 0.328, 0.7906], ["Ti", 0.6197, 0.1303, 0.8051], ["O", 0.7445, 0.0084, 0.7284], ["Hf", 0.1488, 0.7267, 0.9267], ["O", 0.3294, 0.6711, 0.6717], ["O", 0.1578, 0.3351, 0.9625], ["Ti", 0.9979, 0.2485, 0.8122], ["O", 0.2212, 0.4533, 0.7263], ["O", 0.5288, 0.533, 0.6699], ["O", 0.9336, 0.3254, 0.7267], ["O", 0.6795, 0.8554, 0.9609], ["Hf", 0.3284, 0.971, 0.7624], ["Ti", 0.6537, 0.6412, 0.9285], ["O", 0.6961, 0.8487, 0.6707], ["O", 0.0001, 0.9911, 0.6675], ["O", 0.7992, 0.6688, 0.9592], ["Hf", 0.6673, 0.6123, 0.7057], ["O", 0.4574, 0.3331, 0.8503], ["O", 0.9079, 0.9129, 0.778], ["O", 0.8586, 0.568, 0.7176], ["O", 0.3258, 0.6149, 0.7862], ["O", 0.1675, 0.0406, 0.8473], ["O", 0.8444, 0.778, 0.8372], ["Hf", 0.6698, 0.6065, 0.8576], ["O", 0.2027, 0.0478, 0.7829], ["Ti", 0.5773, 0.3039, 0.8749], ["O", 0.6858, 0.979, 0.9067], ["O", 0.6537, 0.2202, 0.8487], ["O", 0.9926, 0.0128, 0.9634], ["O", 0.6847, 0.267, 0.7285]]}, "structure_after_r2scan": {"lattice_angstrom": [[9.228, 5.328, 0.0], [-9.228, 5.328, 0.0], [0.0, 0.0, 43.33]], "sites_fractional": [["Si", 0.9972, 0.493, 0.6319], ["Si", 0.1641, 0.8306, 0.6322], ["Si", 0.0009, 0.9965, 0.63], ["Si", 0.1712, 0.3343, 0.6311], ["Si", 0.334, 0.6654, 0.6338], ["Si", 0.3357, 0.1675, 0.6329], ["Si", 0.5068, 0.5034, 0.6329], ["Si", 0.6703, 0.8342, 0.6321], ["Si", 0.5015, 0.0047, 0.6354], ["Si", 0.6696, 0.333, 0.6325], ["Si", 0.8353, 0.6676, 0.632], ["Si", 0.8429, 0.1651, 0.6338], ["C", 0.1662, 0.6634, 0.6191], ["C", 0.3337, 0.9988, 0.619], ["C", 0.1694, 0.1662, 0.618], ["C", 0.3381, 0.5018, 0.6185], ["C", 0.5009, 0.8354, 0.6204], ["C", 0.5029, 0.3336, 0.6184], ["C", 0.67, 0.6687, 0.6174], ["C", 0.835, 0.9997, 0.617], ["C", 0.6723, 0.1662, 0.6198], ["C", 0.834, 0.4995, 0.618], ["C", 0.0011, 0.831, 0.6166], ["C", 0.003, 0.3315, 0.6174], ["Si", 0.1664, 0.6657, 0.5749], ["Si", 0.3335, 0.9997, 0.575], ["Si", 0.1674, 0.1665, 0.5743], ["Si", 0.3344, 0.5007, 0.5747], ["Si", 0.4999, 0.834, 0.5754], ["Si", 0.5006, 0.3335, 0.5747], ["Si", 0.6674, 0.6672, 0.5743], ["Si", 0.8332, 0.0002, 0.574], ["Si", 0.6678, 0.1661, 0.5753], ["Si", 0.8331, 0.4998, 0.5744], ["Si", 0.9999, 0.8325, 0.5738], ["Si", 1.0, 0.3325, 0.5742], ["C", 0.1667, 0.5, 0.5599], ["C", 0.3333, 0.8333, 0.5599], ["C", 0.1667, 1.0, 0.5599], ["C", 0.3333, 0.3333, 0.5599], ["C", 0.5, 0.6667, 0.5599], ["C", 0.5, 0.1667, 0.5599], ["C", 0.6667, 0.5, 0.5599], ["C", 0.8333, 0.8333, 0.5599], ["C", 0.6667, 1.0, 0.5599], ["C", 0.8333, 0.3333, 0.5599], ["C", 0.0, 0.6667, 0.5599], ["C", 0.0, 0.1667, 0.5599], ["Si", 0.1667, 0.5, 0.5162], ["Si", 0.3333, 0.8333, 0.5162], ["Si", 0.1667, 1.0, 0.5162], ["Si", 0.3333, 0.3333, 0.5162], ["Si", 0.5, 0.6667, 0.5162], ["Si", 0.5, 0.1667, 0.5162], ["Si", 0.6667, 0.5, 0.5162], ["Si", 0.8333, 0.8333, 0.5162], ["Si", 0.6667, 1.0, 0.5162], ["Si", 0.8333, 0.3333, 0.5162], ["Si", 0.0, 0.6667, 0.5162], ["Si", 0.0, 0.1667, 0.5162], ["C", 0.1667, 0.6667, 0.5017], ["C", 0.3333, 0.0, 0.5017], ["C", 0.1667, 0.1667, 0.5017], ["C", 0.3333, 0.5, 0.5017], ["C", 0.5, 0.8333, 0.5017], ["C", 0.5, 0.3333, 0.5017], ["C", 0.6667, 0.6667, 0.5017], ["C", 0.8333, 0.0, 0.5017], ["C", 0.6667, 0.1667, 0.5017], ["C", 0.8333, 0.5, 0.5017], ["C", 0.0, 0.8333, 0.5017], ["C", 0.0, 0.3333, 0.5017], ["Si", 0.1667, 0.6667, 0.4581], ["Si", 0.3333, 0.0, 0.4581], ["Si", 0.1667, 0.1667, 0.4581], ["Si", 0.3333, 0.5, 0.4581], ["Si", 0.5, 0.8333, 0.4581], ["Si", 0.5, 0.3333, 0.4581], ["Si", 0.6667, 0.6667, 0.4581], ["Si", 0.8333, 0.0, 0.4581], ["Si", 0.6667, 0.1667, 0.4581], ["Si", 0.8333, 0.5, 0.4581], ["Si", 0.0, 0.8333, 0.4581], ["Si", 0.0, 0.3333, 0.4581], ["C", 1.0, 0.5, 0.4437], ["C", 0.1667, 0.8333, 0.4437], ["C", 0.0, 0.0, 0.4437], ["C", 0.1667, 0.3333, 0.4437], ["C", 0.3333, 0.6667, 0.4437], ["C", 0.3333, 0.1667, 0.4437], ["C", 0.5, 0.5, 0.4437], ["C", 0.6667, 0.8333, 0.4437], ["C", 0.5, 1.0, 0.4437], ["C", 0.6667, 0.3333, 0.4437], ["C", 0.8333, 0.6667, 0.4437], ["C", 0.8333, 0.1667, 0.4437], ["Si", 1.0, 0.5, 0.4], ["Si", 0.1667, 0.8333, 0.4], ["Si", 0.0, 0.0, 0.4], ["Si", 0.1667, 0.3333, 0.4], ["Si", 0.3333, 0.6667, 0.4], ["Si", 0.3333, 0.1667, 0.4], ["Si", 0.5, 0.5, 0.4], ["Si", 0.6667, 0.8333, 0.4], ["Si", 0.5, 1.0, 0.4], ["Si", 0.6667, 0.3333, 0.4], ["Si", 0.8333, 0.6667, 0.4], ["Si", 0.8333, 0.1667, 0.4], ["C", 0.1667, 0.6667, 0.3855], ["C", 0.3333, 0.0, 0.3855], ["C", 0.1667, 0.1667, 0.3855], ["C", 0.3333, 0.5, 0.3855], ["C", 0.5, 0.8333, 0.3855], ["C", 0.5, 0.3333, 0.3855], ["C", 0.6667, 0.6667, 0.3855], ["C", 0.8333, 0.0, 0.3855], ["C", 0.6667, 0.1667, 0.3855], ["C", 0.8333, 0.5, 0.3855], ["C", 0.0, 0.8333, 0.3855], ["C", 0.0, 0.3333, 0.3855], ["H", 0.1667, 0.6667, 0.3608], ["H", 0.3333, 0.0, 0.3608], ["H", 0.1667, 0.1667, 0.3608], ["H", 0.3333, 0.5, 0.3608], ["H", 0.5, 0.8333, 0.3608], ["H", 0.5, 0.3333, 0.3608], ["H", 0.6667, 0.6667, 0.3608], ["H", 0.8333, 0.0, 0.3608], ["H", 0.6667, 0.1667, 0.3608], ["H", 0.8333, 0.5, 0.3608], ["H", 0.0, 0.8333, 0.3608], ["H", 0.0, 0.3333, 0.3608], ["Si", 0.0006, 0.5023, 0.9979], ["Si", 0.1643, 0.8372, 0.0008], ["Si", 0.9975, 0.0022, 0.0014], ["Si", 0.1645, 0.3335, 0.0001], ["Si", 0.3296, 0.67, 0.9993], ["Si", 0.3264, 0.1627, 0.0033], ["Si", 0.4964, 0.4958, 0.9992], ["Si", 0.6678, 0.8362, 0.0003], ["Si", 0.4992, 0.0006, 0.0004], ["Si", 0.6596, 0.3294, 0.999], ["Si", 0.8249, 0.6652, 0.9971], ["Si", 0.8353, 0.1686, 0.0001], ["C", 0.1635, 0.6686, 0.014], ["C", 0.3322, 0.9986, 0.0156], ["C", 0.1625, 0.1673, 0.0159], ["C", 0.3321, 0.5022, 0.0131], ["C", 0.4993, 0.8331, 0.0142], ["C", 0.4958, 0.3315, 0.0153], ["C", 0.6624, 0.666, 0.0135], ["C", 0.8317, 0.0012, 0.0151], ["C", 0.6671, 0.1672, 0.0139], ["C", 0.8307, 0.5, 0.0116], ["C", 0.9944, 0.8319, 0.0136], ["C", 0.999, 0.3365, 0.0141], ["Si", 0.1659, 0.6667, 0.0578], ["Si", 0.3334, 0.9993, 0.0586], ["Si", 0.1656, 0.1669, 0.0588], ["Si", 0.3335, 0.5006, 0.0575], ["Si", 0.4999, 0.8328, 0.058], ["Si", 0.4994, 0.3332, 0.0583], ["Si", 0.6658, 0.6664, 0.0576], ["Si", 0.8329, 0.0002, 0.0584], ["Si", 0.667, 0.1669, 0.0578], ["Si", 0.8331, 0.5001, 0.0568], ["Si", 0.9983, 0.8323, 0.0577], ["Si", 0.9996, 0.3342, 0.0578], ["C", 0.1667, 0.5, 0.0725], ["C", 0.3333, 0.8333, 0.0725], ["C", 0.1667, 1.0, 0.0725], ["C", 0.3333, 0.3333, 0.0725], ["C", 0.5, 0.6667, 0.0725], ["C", 0.5, 0.1667, 0.0725], ["C", 0.6667, 0.5, 0.0725], ["C", 0.8333, 0.8333, 0.0725], ["C", 0.6667, 1.0, 0.0725], ["C", 0.8333, 0.3333, 0.0725], ["C", 0.0, 0.6667, 0.0725], ["C", 0.0, 0.1667, 0.0725], ["Si", 0.1667, 0.5, 0.1162], ["Si", 0.3333, 0.8333, 0.1162], ["Si", 0.1667, 1.0, 0.1162], ["Si", 0.3333, 0.3333, 0.1162], ["Si", 0.5, 0.6667, 0.1162], ["Si", 0.5, 0.1667, 0.1162], ["Si", 0.6667, 0.5, 0.1162], ["Si", 0.8333, 0.8333, 0.1162], ["Si", 0.6667, 1.0, 0.1162], ["Si", 0.8333, 0.3333, 0.1162], ["Si", 0.0, 0.6667, 0.1162], ["Si", 0.0, 0.1667, 0.1162], ["C", 0.1667, 0.6667, 0.1308], ["C", 0.3333, 0.0, 0.1308], ["C", 0.1667, 0.1667, 0.1308], ["C", 0.3333, 0.5, 0.1308], ["C", 0.5, 0.8333, 0.1308], ["C", 0.5, 0.3333, 0.1308], ["C", 0.6667, 0.6667, 0.1308], ["C", 0.8333, 0.0, 0.1308], ["C", 0.6667, 0.1667, 0.1308], ["C", 0.8333, 0.5, 0.1308], ["C", 0.0, 0.8333, 0.1308], ["C", 0.0, 0.3333, 0.1308], ["Si", 0.1667, 0.6667, 0.1743], ["Si", 0.3333, 0.0, 0.1743], ["Si", 0.1667, 0.1667, 0.1743], ["Si", 0.3333, 0.5, 0.1743], ["Si", 0.5, 0.8333, 0.1743], ["Si", 0.5, 0.3333, 0.1743], ["Si", 0.6667, 0.6667, 0.1743], ["Si", 0.8333, 0.0, 0.1743], ["Si", 0.6667, 0.1667, 0.1743], ["Si", 0.8333, 0.5, 0.1743], ["Si", 0.0, 0.8333, 0.1743], ["Si", 0.0, 0.3333, 0.1743], ["C", 1.0, 0.5, 0.1887], ["C", 0.1667, 0.8333, 0.1887], ["C", 0.0, 0.0, 0.1887], ["C", 0.1667, 0.3333, 0.1887], ["C", 0.3333, 0.6667, 0.1887], ["C", 0.3333, 0.1667, 0.1887], ["C", 0.5, 0.5, 0.1887], ["C", 0.6667, 0.8333, 0.1887], ["C", 0.5, 1.0, 0.1887], ["C", 0.6667, 0.3333, 0.1887], ["C", 0.8333, 0.6667, 0.1887], ["C", 0.8333, 0.1667, 0.1887], ["Si", 1.0, 0.5, 0.2324], ["Si", 0.1667, 0.8333, 0.2324], ["Si", 0.0, 0.0, 0.2324], ["Si", 0.1667, 0.3333, 0.2324], ["Si", 0.3333, 0.6667, 0.2324], ["Si", 0.3333, 0.1667, 0.2324], ["Si", 0.5, 0.5, 0.2324], ["Si", 0.6667, 0.8333, 0.2324], ["Si", 0.5, 1.0, 0.2324], ["Si", 0.6667, 0.3333, 0.2324], ["Si", 0.8333, 0.6667, 0.2324], ["Si", 0.8333, 0.1667, 0.2324], ["C", 0.1667, 0.6667, 0.247], ["C", 0.3333, 0.0, 0.247], ["C", 0.1667, 0.1667, 0.247], ["C", 0.3333, 0.5, 0.247], ["C", 0.5, 0.8333, 0.247], ["C", 0.5, 0.3333, 0.247], ["C", 0.6667, 0.6667, 0.247], ["C", 0.8333, 0.0, 0.247], ["C", 0.6667, 0.1667, 0.247], ["C", 0.8333, 0.5, 0.247], ["C", 0.0, 0.8333, 0.247], ["C", 0.0, 0.3333, 0.247], ["H", 0.1667, 0.6667, 0.2717], ["H", 0.3333, 0.0, 0.2717], ["H", 0.1667, 0.1667, 0.2717], ["H", 0.3333, 0.5, 0.2717], ["H", 0.5, 0.8333, 0.2717], ["H", 0.5, 0.3333, 0.2717], ["H", 0.6667, 0.6667, 0.2717], ["H", 0.8333, 0.0, 0.2717], ["H", 0.6667, 0.1667, 0.2717], ["H", 0.8333, 0.5, 0.2717], ["H", 0.0, 0.8333, 0.2717], ["H", 0.0, 0.3333, 0.2717], ["Hf", 0.9725, 0.8857, 0.868], ["O", 0.8374, 0.6686, 0.6699], ["O", 0.2683, 0.6283, 0.8442], ["O", 0.3496, 0.1755, 0.6707], ["O", 0.1185, 0.8783, 0.7317], ["Hf", 0.4716, 0.7124, 0.8189], ["O", 0.0846, 0.8272, 0.9055], ["O", 0.1607, 0.8487, 0.9624], ["O", 0.3947, 0.0985, 0.7338], ["Ti", 0.0172, 0.7383, 0.7016], ["O", 0.6312, 0.3125, 0.9622], ["O", 0.1064, 0.538, 0.9018], ["O", 0.8605, 0.8121, 0.7179], ["O", 0.4974, 0.5957, 0.8536], ["Ti", 0.0484, 0.2672, 0.7008], ["O", 0.7354, 0.4022, 0.8687], ["O", 0.5431, 0.6737, 0.7233], ["O", 0.9467, 0.5345, 0.8219], ["O", 0.557, 0.009, 0.7624], ["O", 0.1414, 0.8198, 0.6697], ["O", 0.8951, 0.2676, 0.8423], ["O", 0.031, 0.107, 0.7172], ["O", 0.671, 0.3287, 0.6713], ["Ti", 0.8305, 0.3832, 0.7005], ["O", 0.5963, 0.9098, 0.8393], ["O", 0.8549, 0.1676, 0.9618], ["O", 0.5046, 0.6647, 0.9167], ["O", 0.9696, 0.4602, 0.6694], ["Ti", 0.8474, 0.9498, 0.6945], ["Hf", 0.767, 0.0754, 0.8657], ["Ti", 0.5671, 0.8256, 0.7453], ["Ti", 0.1321, 0.994, 0.933], ["O", 0.4999, 0.9915, 0.9629], ["Hf", 0.2851, 0.1508, 0.8191], ["O", 0.9694, 0.9863, 0.9089], ["Ti", 0.7828, 0.3606, 0.8256], ["O", 0.5011, 0.4789, 0.9612], ["O", 0.1714, 0.335, 0.6688], ["Hf", 0.2216, 0.3616, 0.7717], ["O", 0.0334, 0.1498, 0.7724], ["Hf", 0.0595, 0.3617, 0.9279], ["O", 0.4997, 0.0326, 0.6731], ["Hf", 0.5667, 0.331, 0.7622], ["O", 0.2635, 0.132, 0.9115], ["O", 0.0936, 0.7207, 0.7815], ["Hf", 0.3267, 0.5834, 0.8858], ["O", 0.7766, 0.095, 0.7942], ["Hf", 0.4624, 0.2774, 0.9361], ["O", 0.1158, 0.6354, 0.714], ["Hf", 0.1475, 0.5942, 0.8055], ["Ti", 0.7595, 0.1575, 0.7524], ["O", 0.5344, 0.3756, 0.7192], ["O", 0.383, 0.3193, 0.7803], ["O", 0.6008, 0.7787, 0.7828], ["O", 0.9077, 0.189, 0.9046], ["Hf", 0.8665, 0.6543, 0.7935], ["Ti", 0.2729, 0.6232, 0.7117], ["O", 0.023, 0.5122, 0.9593], ["Ti", 0.0257, 0.9742, 0.754], ["O", 0.6812, 0.4686, 0.8174], ["O", 0.768, 0.7061, 0.8945], ["Hf", 0.5055, 0.8483, 0.9349], ["Ti", 0.8498, 0.0282, 0.9338], ["O", 0.9038, 0.0236, 0.8475], ["O", 0.3248, 0.6905, 0.9613], ["O", 0.8723, 0.1622, 0.6722], ["O", 0.4411, 0.1075, 0.7983], ["O", 0.3061, 0.1451, 0.966], ["O", 0.1714, 0.2554, 0.8207], ["Ti", 0.483, 0.1733, 0.6967], ["O", 0.3418, 0.7829, 0.9048], ["O", 0.3692, 0.7825, 0.7381], ["O", 0.5251, 0.161, 0.9093], ["O", 0.5682, 0.4488, 0.905], ["O", 0.0485, 0.3801, 0.7922], ["O", 0.7092, 0.5474, 0.762], ["O", 0.23, 0.392, 0.903], ["O", 0.3779, 0.8404, 0.8019], ["O", 0.7268, 0.2946, 0.7848], ["Ti", 0.5599, 0.0212, 0.8056], ["O", 0.741, 0.9925, 0.7299], ["Hf", 0.1521, 0.7057, 0.9287], ["O", 0.3287, 0.6614, 0.6718], ["O", 0.1593, 0.3302, 0.9629], ["Ti", 0.9753, 0.1912, 0.8121], ["O", 0.2064, 0.4254, 0.7279], ["O", 0.5302, 0.52, 0.6697], ["O", 0.9183, 0.2988, 0.727], ["O", 0.6807, 0.8525, 0.9612], ["Hf", 0.3, 0.9258, 0.7627], ["Ti", 0.6502, 0.6212, 0.9291], ["O", 0.689, 0.8445, 0.67], ["O", 0.9884, 0.9806, 0.6671], ["O", 0.7996, 0.6623, 0.9592], ["Hf", 0.6611, 0.5852, 0.7057], ["O", 0.4376, 0.277, 0.8518], ["O", 0.8995, 0.8451, 0.7797], ["O", 0.8472, 0.5449, 0.7157], ["O", 0.3162, 0.5642, 0.7881], ["O", 0.1532, 0.9845, 0.8456], ["O", 0.844, 0.7209, 0.8385], ["Hf", 0.6616, 0.5502, 0.86], ["O", 0.1854, 0.0201, 0.7803], ["Ti", 0.5578, 0.2351, 0.8722], ["O", 0.6832, 0.9589, 0.9068], ["O", 0.6267, 0.1509, 0.8444], ["O", 0.9931, 0.0076, 0.9632], ["O", 0.6687, 0.2402, 0.7274]]}, "definitions": "The barrier for holes is the channel's valence edge less the insulator's, and that for electrons is the insulator's conduction edge less the channel's. By our own rule, the glass's valence edge passes over one filled level for every 20 anions, which in oxides usually puts it 0.2 to 0.7 eV under the highest, and with nitrogen can put it further. Its conduction edge passes over up to as many empty levels that are spread over fewer than ten atoms.", "run_times": ["r²SCAN and HSE06 on the channel's crystal (8 atoms): 8 s on 16 vCPUs (Intel Xeon).", "melt, quench and vibrations of the glass with PET-MAD, 6 runs (102 atoms): 2,140 to 2,190 s each on 4 vCPUs (AMD EPYC).", "r²SCAN relaxation of the glass in the DFT code, 6 runs (102 atoms): 198 to 529 s each on 16 vCPUs (AMD EPYC, Intel Xeon).", "levels of the glass in the DFT code, once with HSE06 and twice with dielectric-dependent PBE0, 6 runs (102 atoms): 435 to 1,007 s each on 16 vCPUs (AMD EPYC, Intel Xeon).", "melt and quench of the insulator on the channel with PET-MAD, 10 runs (276 atoms): 799 to 1,924 s each on 16 vCPUs (AMD EPYC, Intel Xeon).", "r²SCAN relaxation of the stack in the DFT code, 10 runs (372 atoms): 193 to 363 s each on 16 vCPUs (AMD EPYC, Intel Xeon)."]}